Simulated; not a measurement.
{"formula": "AgSb(SO4)2", "space_group": "R-3", "property": "elastic stiffness", "method": {"name": "r²SCAN, from the stresses under strains of about 1% with the atoms relaxed, at 0 K", "program": "dft", "known_error": "In our tests of r²SCAN on semiconductors and insulators without moments, the bulk modulus was typically 6% from the measured one (167 crystals), and the shear modulus 4%, mostly too high (57)."}, "notes": ["The constants are the independent ones, in Voigt's notation, with x along a and y in the plane of a and b.", "The first three moduli are a polycrystal's, as Hill's means of Reuss's and Voigt's bounds, and they give the sound speeds and the Debye temperature. The hydrostatic bulk modulus is a single crystal's, in the limit of zero pressure. The minimum conductivity is Cahill's estimate of what vibrations alone would carry in the same solid fully disordered, at high temperature, and isn't the crystal's.", "An elastically stable crystal can still have unstable vibrations.", "The values leave out spin–orbit coupling.", "The remaining notes are on the crystal's structure and ground state.", "r²SCAN puts Cu's and Ag's filled d levels too high, so such a compound's gap is typically 0.8 to 1.5 eV too narrow, and can close."], "values": {"bulk_modulus_GPa": 45.3, "shear_modulus_GPa": 17.1, "young_modulus_GPa": 45.6, "poisson_ratio": 0.33, "elastically_stable": true, "elastic_constants_GPa": {"C11": 75.3, "C12": 49.9, "C13": 33.9, "C33": 46.2, "C44": 27.1, "C14": 2.8, "C15": -0.8}, "density_g_per_cm3": 4.55, "hydrostatic_bulk_modulus_GPa": 42.5, "bulk_modulus_bounds_GPa": [42.5, 48.0], "shear_modulus_bounds_GPa": [15.6, 18.7], "universal_anisotropy_index": 1.1, "bulk_over_shear_modulus": 2.65, "young_moduli_along_x_y_z_GPa": [37.3, 37.3, 27.8], "linear_compressibilities_along_x_y_z_per_TPa": [3.53, 3.53, 16.5], "longitudinal_sound_speed_km_per_s": 3.87, "transverse_sound_speed_km_per_s": 1.94, "mean_sound_speed_km_per_s": 2.18, "debye_temperature_K": 277, "minimum_lattice_thermal_conductivity_W_per_m_K": 0.79}, "structure": {"cell": {"a": 4.975, "c": 21.549}, "sites": [["Ag", "3a", 0, 0, 0], ["Sb", "3b", 0, 0, 0.5], ["S", "6c", 0, 0, 0.2548], ["O", "6c", 0, 0, 0.3219], ["O", "18f", 0.017, 0.2899, 0.7699]], "relaxed_in": "r²SCAN", "starting_structure": "a calculated one from the Alexandria database"}, "ground_state": {"method": "r²SCAN", "program": "dft", "energy_above_hull_meV_per_atom": 52, "magnetic_order": "none"}, "run_times": {"this_property": ["r²SCAN relaxation in a fixed cell for the elastic constants, 5 runs (12 atoms, 196 k-points): from 6 s (1 step) to 17 s (5 steps) on 16 vCPUs (AMD EPYC), summing to 73 s."]}}